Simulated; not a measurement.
{"formula": "Bi4In2S9", "space_group": "P-3c1", "property": "point defect", "of": {"defect": "S vacancy", "site": ["S", "6f", 0.2833, 0, 0.25]}, "method": {"name": "DD-RSH-CAM supercell at one k-point, with the atoms held where r²SCAN+rVV10 left them after a search in PBEsol, and corrected for its size", "program": "VASP 6.6.1, with our DFT code for the band gap and the permittivities, and pydefect 0.10.1 for the correction", "known_error": "Seven anion vacancies' levels were 0.2 eV from measured ones on average."}, "notes": ["VASP then ran DD-RSH-CAM on four of the defect's structures and on the perfect cell, with the atoms held. Those are the states that were stable in r²SCAN or might become so, and the hybrid hasn't tested any other charge. The valence-band top is the perfect cell's highest level, moved by r²SCAN's step from its k-point to the true top, and the gap of 1.2 eV is DD-RSH-CAM's by our DFT code. These values leave out spin–orbit coupling, which narrows the ground state's gap by 0.34 eV. DD-RSH-CAM's share of exact exchange falls from 100% at short range to 10% at long range, which is the inverse of the crystal's electronic permittivity, and is half way between at 0.4 Å.", "The remaining notes are on the crystal's structure and ground state.", "The ground state's band edges weren't searched for again with spin–orbit coupling, so its gap with that may be too wide. The ground state's two gaps alone don't show whether spin–orbit coupling has inverted the bands.", "Without spin–orbit coupling, the gap in r²SCAN+rVV10 of a compound of Pb, Bi or Po can be far wider than the real one, as it is in PbTe and Bi₂Te₃.", "With spin–orbit coupling a gap in r²SCAN+rVV10 is usually too narrow, unless the bands are inverted, so it needn't be nearer the real one than the gap without."], "caution": "Some of these results are doubtful; see the notes after them.", "values": {"host_band_gap_eV": 1.24, "stable_charges": [2, 0], "further_charges_may_be_stable": true, "transition_levels": [{"charges": "+2/0", "above_valence_band_eV": 1.11, "below_conduction_band_eV": 0.13}]}, "structure": {"cell": {"a": 6.896, "c": 18.559}, "sites": [["Bi", "4d", "1/3", "2/3", 0.02], ["Bi", "4d", "1/3", "2/3", 0.3137], ["In", "4c", 0, 0, 0.1509], ["S", "6f", 0.2833, 0, 0.25], ["S", "12g", 0.0316, 0.348, 0.9142]], "relaxed_in": "r²SCAN+rVV10", "starting_structure": "a calculated one from the Alexandria database"}, "ground_state": {"method": "r²SCAN+rVV10", "program": "our DFT code", "energy_above_hull_meV_per_atom": 69, "magnetic_order": "none"}, "notes_on_the_results": {"notes": ["Charges from +2 to 0 were calculated, in a supercell of 90 atoms whose images lie 11.9 Å apart. There, at one mean-value k-point, away from Γ, VASP relaxed eight defect structures with PBEsol, and then, with r²SCAN+rVV10, the best at each charge that the defect held. A relaxation stops, often at its first step in the second functional, once it is predicted to gain under 4 meV more in the first or 8 meV in the second, and that gain is counted. One that runs out of steps may have up to 50 meV left. The size correction (after Kumagai and Oba) uses a static permittivity of 36 to 42 by axis. Of two sites it is on the one that is lowest at a charge of +2, by 0.54 eV in PBEsol. Its other charges were started only there, and on another site its levels may differ.", "As the Fermi level rises through the gap, the defect's charge seems to go from +2 to 0. (+2/0) lies 1.11 eV above the valence-band top and 0.13 eV below the conduction-band bottom. It takes more than one electron at once (negative U), and there the charge +1 lies 0.12 eV higher by a hydrogen-like estimate. No negative state was found to be stable in the gap.", "Counting from the valence-band top, the study from r²SCAN+rVV10's energies, in HSE06's gap of 1.3 eV, has (+2/0) at 0.96 eV. That puts (+2/0) 0.30 eV below HSE06's conduction-band bottom.", "At a charge of +2, its 2 nearest In (at first 2.68 Å away) move about 0.25 Å outwards, and its 2 nearest Bi (at first 2.76 Å away) move by under 0.05 Å on average. At a charge of 0, its 2 nearest In (at first 2.68 Å away) move about 0.25 Å outwards, and its 2 nearest Bi (at first 2.76 Å away) move about 0.55 Å inwards.", "No run was made at a negative charge, since the search stops where PBEsol shows no level of the defect's own for more electrons, so such a state isn't ruled out.", "The study in r²SCAN has these doubts, which the hybrid hasn't tested. A separate search, for the crystal's doping limits, found this defect lower, with a formation energy at the valence-band top of 3.43 eV at a charge of −2, though perhaps on another site. So a stable charge or a level may be missing or wrong here."]}, "run_times": {"this_property": ["Our DFT code, r²SCAN DFPT permittivity and Born charges with their ground state (30 atoms, 36 k-points, further k-points of its own for the field's response): 2.1 min on 16 vCPUs (Intel Xeon).", "Our DFT code, RPA@r²SCAN dielectric matrix at one q-point with its ground state (30 atoms, 4 k-points, 3,188 empty bands, 100 eV screening cutoff): 3.2 min on 16 vCPUs (AMD EPYC).", "Our DFT code, DD-RSH-CAM single point (30 atoms, 36 k-points): 1.8 min on 32 vCPUs (AMD EPYC).", "Our DFT code, r²SCAN single point (30 atoms, 36 k-points): 43 s on 4 vCPUs (Intel Xeon Platinum 8259CL).", "Our DFT code, r²SCAN single point (30 atoms, 72 k-points): 13 s on 16 vCPUs (AMD EPYC).", "Our DFT code, r²SCAN single point with band energies, 2 runs (30 atoms, 36 k-points): 11 s (bands at 4 k-points) and 26 s (bands at 48 k-points) on 16 vCPUs (AMD EPYC).", "Our DFT code, HSE06 single point (30 atoms, 36 k-points): 3.1 min on 32 vCPUs (AMD EPYC).", "Our DFT code, r²SCAN single point with band energies (30 atoms, 36 k-points, bands at 4 k-points): 18 s on 4 vCPUs (AMD EPYC 9R45).", "Our DFT code, r²SCAN DFPT Γ-point phonons, permittivity and Born charges with their ground state (30 atoms, 36 k-points, further k-points of its own for the field's response): 11 s on one H100 GPU.", "pydefect, finite-size charge corrections, 18 runs: 2 to 8 s each on 4 vCPUs (Intel Xeon), summing to 61 s.", "Its runs, timed or not, include those on the perfect crystal, and the semilocal search for the defect's structures."]}}